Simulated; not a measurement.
{"formula": "MnCoB2", "space_group": "Pmn2_1", "property": "magnetic ground state among collinear orders", "method": {"name": "r²SCAN", "program": "dft", "known_error": "On metals of V to Ni other than oxides and halides in our tests, it told rightly whether a magnet has a net moment or is an antiferromagnet in 82 of 96, made strong magnets' net moments 14% too large on average, and gave moments to 13 of 22 that have no magnetic order. Its competing phases and elements may have used one too. Put on one zero, their energies agreed within 0.13 meV per atom in nine of ten, but about one magnetic run in fifty ended in another state."}, "notes": ["The moments are spins alone, and a site's is that within a sphere whose radius is about 0.4 of its atom's shortest bond.", "A label such as B1 counts that element's sites, in the structure's order.", "r²SCAN puts the magnetic metals Cr, Fe and Co too low in energy beside many of their compounds, so one that has been made can seem unstable, most of all where that element is among its competing phases.", "r²SCAN can give a metal moments that are too large, or that the real one lacks, and can choose the wrong order."], "caution": "Some of these results are doubtful; see the notes after them.", "structure": {"cell": {"a": 2.995, "b": 5.328, "c": 4.017}, "sites": [["Mn", "2a", 0, 0.0701, 0], ["Co", "2a", 0, 0.5767, 0.2573], ["B", "2a", 0, 0.2268, 0.4986], ["B", "2a", 0, 0.705, 0.7625]], "relaxed_in": "r²SCAN", "starting_structure": "a calculated one from the Open Quantum Materials Database"}, "values": {"magnetic_order": "antiferromagnetic", "kind_of_order_is_decided_in_this_method": false, "net_moment_μB_per_formula_unit": 0.0, "site_moments_μB": {"Mn": [2.23, -2.23], "Co": [0.53, -0.53], "B1": [0.08, -0.08], "B2": [0.05, -0.05]}, "list_of_orders": [{"order": "the ground state's order (spins opposed in none of the Mn–Mn pairs at 2.61 Å, all at 5.23 Å and all at 5.32 Å)", "energy_meV_per_magnetic_atom": -1.9}, {"order": "parallel spins", "energy_meV_per_magnetic_atom": 0}, {"order": "spins opposed in half of the Mn–Mn pairs at 2.61 Å, half at 5.23 Å and none at 5.32 Å", "energy_meV_per_magnetic_atom": 40}, {"order": "spins opposed in half of the Mn–Mn pairs at 2.61 Å, half at 5.23 Å and all at 5.32 Å", "energy_meV_per_magnetic_atom": 43}, {"order": "spins opposed in all of the Mn–Mn pairs at 2.61 Å, all at 5.23 Å and none at 5.32 Å", "energy_meV_per_magnetic_atom": 119}]}, "measured": ["Measured on Co0.5Mn0.5B (alloy, Pnma): saturation moment per atom 0.4245 μB (VSM)."], "ground_state": {"method": "r²SCAN", "program": "dft", "energy_above_hull_meV_per_atom": 43}, "notes_on_the_results": {"notes": ["By their coarse meshes of k-points, the list's energies can be several meV off.", "The magnetic order is undecided, since the lowest states are too close to rank with confidence. One of them has a net moment of 2.2 μB per formula unit, and the values are for another. Spins are parallel out to 2.61 Å, and opposed in all of the Co–Co pairs at 2.64 Å and in none of the Co–Mn pairs at 2.82 Å.", "This is the lowest state found from 17 collinear starts. The list's distances and energies, per Mn or Co atom, are from rougher runs with fewer k-points, on the structure relaxed from parallel spins. With the two compared states relaxed and with the full k-points, this state lies 3.3 meV per Mn or Co atom below parallel spins. The list leaves out further states, from +49 up."]}}